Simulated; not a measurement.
{"formula": "HgGa4P4Se", "space_group": "R3m", "property": "Seebeck coefficient against doping and temperature", "of": {"carriers": "holes"}, "method": {"name": "Boltzmann equation at a constant relaxation time, on HSE06's bands with spin–orbit coupling, as our own script fitted them to its levels and r²SCAN's", "program": "The DFT code and BoltzTraP2 26.3.1", "known_error": "In our only tests with gaps over 1 eV in r²SCAN, on three oxides and TiCoSb, whose gaps reach 2.2 eV, it fell short of all 14 measured coefficients, typically by a third. Our checks add no k-points between the lines that a note describes, so a value can occasionally be off by several times what they show, above all where many bands cross near an edge, as in a supercell."}, "notes": ["Each mass is that of one parabolic band with as many holes and the same conductivity or Seebeck coefficient.", "While one sign of carrier conducts, the coefficient depends on how the relaxation time changes with energy, and not on its length. The second set of values has scattering in proportion to the density of states, which in doped crystals missed measurements by more, nearly always falling short, and sometimes had the wrong sign.", "Doping only moves the Fermi level in the static crystal's bands, which is crude at 10²¹ per cm³. Phonon drag and polarons are left out, and whether the crystal can be so doped or so heated isn't calculated.", "The remaining notes are on the crystal's structure and ground state.", "With spin–orbit coupling a gap in r²SCAN is usually too narrow, so it needn't be nearer the real one than the gap without."], "caution": "Some of these results are doubtful; see the notes after them.", "values": {"net_doping_per_cm3": [1e+18, 1e+19, 1e+20, 1e+21], "seebeck_coefficient_microvolt_per_K": {"300 K": [435, 240, 75, 33], "600 K": [524, 328, 152, 61], "900 K": [592, 396, 213, 86]}, "seebeck_coefficient_with_scattering_by_density_of_states_microvolt_per_K": {"300 K": [394, 202, 39, 27], "600 K": [476, 279, 99, 46], "900 K": [532, 335, 152, 58]}, "seebeck_coefficient_by_axis_microvolt_per_K": {"a": {"300 K": [435, 240, 75, 32], "600 K": [524, 328, 152, 60], "900 K": [592, 395, 212, 84]}, "c": {"300 K": [null, null, null, 84], "600 K": [null, null, null, 136], "900 K": [null, null, null, null]}}, "conductivity_over_relaxation_time_1e18_per_ohm_m_s": {"300 K": [0.043, 0.41, 2.9, 21], "600 K": [0.031, 0.31, 2.6, 21], "900 K": [0.026, 0.26, 2.4, 21]}, "conductivity_over_relaxation_time_by_axis_1e18_per_ohm_m_s": {"a": {"300 K": [0.064, 0.61, 4.4, 31], "600 K": [0.047, 0.46, 3.8, 31], "900 K": [0.039, 0.39, 3.5, 31]}, "c": {"300 K": [null, null, null, 0.83], "600 K": [null, null, null, 1.0], "900 K": [null, null, null, null]}}, "undoped_seebeck_coefficient_microvolt_per_K": {"900 K": -676}, "undoped_seebeck_coefficient_with_scattering_by_density_of_states_microvolt_per_K": {"900 K": -824}, "undoped_seebeck_coefficient_by_axis_microvolt_per_K": {"a": {"900 K": -536}, "c": {"900 K": -1063}}, "undoped_conductivity_over_relaxation_time_1e18_per_ohm_m_s": {"900 K": 0.00033}, "undoped_conductivity_over_relaxation_time_by_axis_1e18_per_ohm_m_s": {"a": {"900 K": 0.00036}, "c": {"900 K": 0.00026}}, "undoped_carriers_of_each_sign_per_cm3": {"900 K": 2400000000000000.0}, "fermi_level_below_the_valence_band_top_eV": {"300 K": [-0.07, -0.01, 0.09, 0.39], "600 K": [-0.2, -0.08, 0.07, 0.38], "900 K": [-0.36, -0.18, 0.02, 0.38]}, "conductivity_mass_in_electron_masses": {"300 K": [0.66, 0.69, 0.96, 1.3], "600 K": [0.9, 0.92, 1.1, 1.3], "900 K": [1.1, 1.1, 1.2, 1.4]}, "seebeck_mass_in_electron_masses": {"300 K": [0.64, 0.63, 0.56, 1.1], "600 K": [0.64, 0.64, 0.67, 1.0], "900 K": [0.72, 0.72, 0.77, 1.0]}, "highest_power_factor_over_relaxation_time_1e10_W_per_m_K2_s": {"300 K": 2.9, "600 K": 8.8, "900 K": 16}, "doping_at_that_power_factor_per_cm3": {"300 K": 7e+20, "600 K": 7e+20, "900 K": 7e+20}, "seebeck_coefficient_at_that_power_factor_microvolt_per_K": {"300 K": 47, "600 K": 79, "900 K": 107}, "with_a_coefficient_of_at_least_100_microvolt_per_K": {"highest_power_factor_over_relaxation_time_1e10_W_per_m_K2_s": {"300 K": 2.7, "600 K": 7.2}, "doping_at_that_power_factor_per_cm3": {"300 K": 2e+19, "600 K": 3e+20}, "seebeck_coefficient_at_that_power_factor_microvolt_per_K": {"300 K": 175, "600 K": 100}}, "gap_of_these_bands_eV": 1.53}, "structure": {"cell": {"a": 3.904, "c": 49.27}, "sites": [["Hg", "3a", 0, 0, 0], ["Ga", "3a", 0, 0, 0.1919], ["Ga", "3a", 0, 0, 0.398], ["Ga", "3a", 0, 0, 0.5885], ["Ga", "3a", 0, 0, 0.795], ["P", "3a", 0, 0, 0.0494], ["P", "3a", 0, 0, 0.2399], ["P", "3a", 0, 0, 0.4461], ["P", "3a", 0, 0, 0.843], ["Se", "3a", 0, 0, 0.6374]], "relaxed_in": "r²SCAN", "starting_structure": "a calculated one, made by putting other elements into a structure from the Materials Project or the Crystallography Open Database and relaxing it with the learned potential PET-OMat"}, "ground_state": {"method": "r²SCAN", "program": "dft", "energy_above_hull_meV_per_atom": 29, "magnetic_order": "none"}, "notes_on_the_results": {"notes": ["The bands are r²SCAN's, corrected by a fit to HSE06's own levels at 35 k-points. Near the edges the fit misses a point that is left out of it by about 4 meV, on average.", "The bands have a gap of 1.53 eV, against a gap of 1.10 eV in r²SCAN with spin–orbit coupling.", "The sums count the calculated bands' states within 1.2 eV of the band edges, with BoltzTraP2's limit on the Fermi function's argument (fd._FD_XMAX) set to 60. For the second set, our script finds the mean squared velocity at each energy in bins of 0.005 meV, on up to eight randomly shifted k-meshes.", "BoltzTraP2 interpolated the bands from 704 k-points that symmetry leaves distinct, and misses further points near the edges by about 1 meV. The crystal's lattice planes lie up to 16.4 Å apart, so each k-point near a band edge was put on a line of 16 across the zone, at right angles to those planes. As a check, the sums were repeated with lines of half as many, and with a Fourier series that is smoother from one line to the next, each time with other random shifts. That changes the given tables of Seebeck coefficients and conductivities by 4% or less, with a coefficient's size taken as at least 86 μV/K and at most 500. Any that it changes by over 5%, or doesn't give, is null, as is an axis's coefficient wherever its conductivity is. So is any mass or power factor that rests on one, or itself changes by over 10%, or whose best doping isn't settled. The values along an axis are null wherever it conducts under 2% as well as the best, since the fit's errors of a few meV can exceed the bands' own dispersion along it.", "The undoped values hang on the gap, and the coefficient above all on the assumption that electrons and holes have the same relaxation time. At 900 K they hold only for a perfect crystal, since a real one's defects can outnumber so few carriers. At 300 and 600 K so few carriers cross the gap that they aren't given.", "The values without an axis are for grains of all orientations side by side. It can conduct under 5% as well along c as it does at best, so the coefficient there is of little use.", "The highest power factor is sought among the dopings of 10¹⁷ to 10²¹ per cm³ that give the coefficient the carriers' own sign, and leave the Fermi level within 0.5 eV of the gap. At 300 and 600 K its coefficient is under 100 μV/K in size, so the carriers' own conduction of heat would leave a poor thermoelectric.", "The remaining notes are on the crystal's structure and ground state.", "Without spin–orbit coupling, a narrow gap in r²SCAN of a compound of Sb, Te, Hg or Tl can be too wide as well as too narrow."]}, "run_times": {"this_property": ["r²SCAN+SOC single point with band energies, 5 runs (10 atoms, 49 k-points): from 12 s (bands at 16 k-points) to 29 s (bands at 81 k-points) on 16 vCPUs (AMD EPYC), summing to 92 s.", "r²SCAN+SOC single point with band energies (10 atoms, 49 k-points, bands at 5 k-points): 24 s on 4 vCPUs (AMD EPYC).", "Gaussian-process model of a hybrid's correction to the bands, 3 runs: 1 s each on 4 vCPUs (Intel Xeon), summing to 3 s.", "HSE06+SOC single point with band energies, 2 runs (10 atoms, 25 k-points, light settings): 4.5 min (bands at 12 k-points) and 5.3 min (bands at 18 k-points) on 16 vCPUs (AMD EPYC).", "r²SCAN+SOC single point with band energies, 5 runs (10 atoms, 49 k-points, bands at 111 k-points): 47 s to 2.0 min each on 16 vCPUs (Intel Xeon), summing to 5.9 min.", "BoltzTraP2, band interpolation and Boltzmann transport, 3 runs (10 atoms, 24 bands): from 40 s to 49 s (both of those: 704 irreducible k-points) on 4 vCPUs (AMD EPYC), summing to 2.2 min.", "Together these used 4.8 vCPU-hours."]}}